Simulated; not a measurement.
{"formula": "MnFe2Co", "space_group": "I4/mmm", "property": "magnetocrystalline anisotropy and orbital moments", "method": {"name": "r²SCAN with spin–orbit coupling, in the projected form, by second variation, summed by tetrahedra", "program": "dft", "known_error": "On 20 ferromagnetic metals in our tests, given their measured structures and orders, it had the measured easy direction for 16 and the anisotropy constant within a factor of two for 10, but another order can reverse its sign. r²SCAN has no unique form for spins that can tilt. On 60 random magnets with small cells, in the DFT code but with smearing, older PAW data and coarser k-meshes, the spin–orbit part in its multicollinear form, which we trust less, differed from the projected form's by a median of 21%, and had the other sign for 6. In the projected form, second variation came within 10% of self-consistent runs for 56 of the 58 of those that had both."}, "notes": ["In the calculated order, spins are opposed in all of the Co–Mn pairs at 2.54 Å and in none of the Fe–Fe pairs at 2.54 Å. The real crystal's pattern can be another.", "The anisotropy field is 2K/M, the magnetic hardness is √(K/μ₀M²), and the bound on the energy product is for a coercivity as large as that field.", "The anisotropy is for 0 K, and includes the dipolar energy. We haven't tested the orbital moments against measurements.", "The remaining notes are on the crystal's structure and ground state.", "r²SCAN puts the magnetic metals Cr, Fe and Co too low in energy beside many of their compounds, so one that has been made can seem unstable, most of all where that element is among its competing phases.", "r²SCAN can give a metal moments that are too large, or that the real one lacks, and can choose the wrong order."], "structure": {"cell": {"a": 3.59, "c": 7.286}, "sites": [["Mn", "2a", 0, 0, 0], ["Fe", "4d", 0, 0.5, 0.25], ["Co", "2b", 0, 0, 0.5]], "relaxed_in": "r²SCAN", "starting_structure": "a calculated one from the Alexandria database"}, "values": {"anisotropy_constant_MJ_per_m3": 2.35, "anisotropy_energy_meV_per_magnetic_atom": 0.17, "easy_axis": "c", "direction_is_clear_of_the_k_point_error": true, "anisotropy_field_T": 8.6, "magnetic_hardness_parameter": 2.51, "bound_on_the_energy_product_kJ_per_m3": 93, "spin_magnetisation_T": 0.68, "orbital_moments_μB": {"spins along c": {"Mn": 0.015, "Fe": 0.053, "Co": 0.064}, "spins along a": {"Mn": 0.013, "Fe": 0.048, "Co": 0.062}}}, "ground_state": {"method": "r²SCAN", "program": "dft", "energy_above_hull_meV_per_atom": 195, "magnetic_order": "ferrimagnetic"}, "notes_on_the_results": {"notes": ["Spin–orbit coupling is added to the collinear state by second variation. In r²SCAN the spin moments within atomic spheres are Mn −3.57, Fe 2.65, Co 1.41 μB. The magnetic atoms are taken to be those of Mn, Fe and Co.", "The easy axis is c. Spins at right angles to it, along a, cost 0.172 meV per magnetic atom more, so K = 2.35 MJ/m³, to within about 0.02 from the k-points and how they are summed.", "In meV per magnetic atom, the energy along a less that along c is made of +0.207 from spin–orbit coupling in second variation with smearing, +0.002 from removing the smearing and −0.037 from the dipolar fields between the atoms (without a sample's shape). Half the change in each element's spin–orbit energy is Mn −0.004, Fe +0.144, Co +0.063. That splits what two elements cause together equally between them, and would add up to the first part if second order were exact.", "Orbital moments are means over a site's atoms, projected on orthogonalised (Löwdin) atomic orbitals, in second variation, and positive where parallel to the atom's spin.", "The dipolar part is summed over the spin density of the run without spin–orbit coupling. It leaves out each atom's field on itself, taking an atom to be all the points that lie nearest to it.", "In its projected form, r²SCAN sees the spin density only along the direction that is being tested, so a tilt of the spins away from that direction has no exchange field.", "The finest k-mesh has 6,912 points. The directions' energies are summed on it by tetrahedra, which have no smearing but converge more slowly with the k-mesh. The density, the spin and orbital moments and the elements' shares have a Gaussian smearing of 0.1 eV. The PAW data and the cutoff, of 561 eV, are the defaults of the DFT code."]}, "run_times": {"this_property": ["r²SCAN single point (4 atoms, 864 k-points, spin-polarised): 19 s on 4 vCPUs (Intel Xeon).", "NumPy and SciPy, dipolar sum over the spin density: 2 s on 4 vCPUs (Intel Xeon).", "r²SCAN single point with force-theorem magnetic anisotropy, continued from the converged state (4 atoms, 864 k-points, 6,912-point k-mesh for the non-self-consistent bands, spin-polarised): 2.5 min on 4 vCPUs (Intel Xeon).", "Together these used 12 vCPU-minutes."]}}